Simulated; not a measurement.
{"formula": "Sn2AsSe", "space_group": "R-3m", "property": "orbital make-up of the electronic states", "method": {"name": "r²SCAN+rVV10, with Löwdin's projections of the states", "program": "our DFT code", "known_error": "In our tests on 61 crystals, our DFT code and VASP agreed within 0.05 eV on a centre and 1 point on a share nine times in ten, but another choice of orbitals often changes a share by 10 to 60% of itself, and typically moves a centre by 0.1 eV, or by 0.3 for an early metal's d and 0.7 for a metal's p."}, "notes": ["Our DFT code projects the states on free atoms' orbitals, made orthogonal by Löwdin's method, and our own script averages over energy, so counts and shares are approximate.", "A shell's centre is the mean energy of the middle 80% of its filled states, over all its element's atoms, and its marks are the means around their 10% and 90% points. Its count includes its share of the bonds, so a formally empty shell has one too.", "Energies are from the Fermi level, and states are counted down to −17 eV. A shell may have gaps between its marks, so its centre is a mean and needn't be a level. Weight in a distant band can pull a mark far out, and the centre too.", "Densities of states are of both spins, and are converged to about 5%, except beside narrow peaks and in dips. Those at the Fermi level are averaged over about 0.1 eV, so beside a steep edge they take in its tail.", "The rest of the states lies in shells that aren't named, such as most elements' outer s, or in no orbital, as between the atoms.", "These states are calculated without spin–orbit coupling, which would split Se 4p and Sn 5p."], "structure": {"cell": {"a": 4.116, "c": 20.321}, "sites": [["Sn", "6c", 0, 0, 0.2547], ["As", "3a", 0, 0, 0], ["Se", "3b", 0, 0, 0.5]], "relaxed_in": "r²SCAN+rVV10", "starting_structure": "a calculated one from the Alexandria database"}, "values": {"filled_shells": {"Sn 5s": {"electrons_per_atom": 1.7, "centre_eV": -6.31, "lower_mark_eV": -10.1, "upper_mark_eV": -1.0}, "Sn 5p": {"electrons_per_atom": 1.9, "centre_eV": null, "lower_mark_eV": null, "upper_mark_eV": -0.9}, "As 4s": {"electrons_per_atom": 1.6, "centre_eV": -10.86, "lower_mark_eV": -12.3, "upper_mark_eV": -5.5}, "As 4p": {"electrons_per_atom": 3.7, "centre_eV": -3.22, "lower_mark_eV": -7.5, "upper_mark_eV": -0.8}, "Se 4p": {"electrons_per_atom": 4.4, "centre_eV": -3.44, "lower_mark_eV": -6.8, "upper_mark_eV": -1.1}}, "states_at_the_fermi_level_per_eV_per_atom": 0.52, "mean_states_per_eV_per_atom_in_ranges_from_the_fermi_level": {"−1.5 to 0 eV": 0.4, "−0.3 to 0 eV": 0.59, "0 to 0.3 eV": 0.41, "0 to 1.5 eV": 0.21}, "shares_at_the_fermi_level_percent": {"As 4p": 26, "Sn 5s": 24, "Se 4p": 24, "Sn 5p": 22, "As 4s": 1, "the rest": 4}, "states_at_the_fermi_level_per_eV_per_atom_of_its_element": {"Sn 5s": 0.25, "Sn 5p": 0.23, "As 4s": 0.023, "As 4p": 0.54, "Se 4p": 0.49}}, "ground_state": {"method": "r²SCAN+rVV10", "program": "our DFT code", "energy_above_hull_meV_per_atom": 56, "magnetic_order": "none"}, "notes_on_the_results": {"notes": ["Part of Sn 5p lies far down, among the s bands, which pull its lower mark down to −12.3 eV, and can pull its centre too, which comes out at −4.31 eV, so neither is given as a value.", "Within 1.5 eV of the Fermi level the density of states, per eV and atom and averaged over about 0.1 eV, is highest (0.63) at −0.10 eV. It stays above half of that from −0.78 to +0.28 eV. Within 1.5 eV of the Fermi level it is lowest (0.030) at +1.00 eV."]}, "run_times": {"this_property": ["Our DFT code, r²SCAN+rVV10 single point with density of states (4 atoms, 10×10×10 k-mesh, 19×19×19 k-mesh for the density of states): 23 s on 16 vCPUs (Intel Xeon)."]}}